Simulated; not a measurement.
{"formula": "Sc6SiTe3Se2", "space_group": "C2/m", "property": "relaxed structure and formation energy", "method": {"name": "r²SCAN", "program": "dft", "known_error": "On compounds other than oxides and halides in our tests, it missed measured formation enthalpies by 0.06 eV per atom and volumes by 1.6% on average. Its competing phases and elements may have used any of our builds. Put on one zero, their energies agreed within 0.13 meV per atom in nine of ten, but about one magnetic run in fifty ended in another state."}, "notes": ["A learned potential took the relaxation's first steps, and DFT finished it. No distortion of lower symmetry was looked for, except any that an order of spins or orbitals brings, so the crystal may be unstable against one.", "The values with spin–orbit coupling rest on a further run, with no atom moved. All the others leave it out.", "The hull is built from a list of measured and predicted phases of these elements, in the same method. Most of those were relaxed by a learned potential and then loosely by DFT, which in a few left the potential's cell as it was.", "In our tests the cohesive energies of 22 transition metals missed by 0.4 eV per atom on average, and a compound carries its elements' errors in proportion.", "The states at the Fermi level are averaged over about 0.1 eV.", "A label such as Sc1 counts that element's sites, in the structure's order.", "Our list of phases has no other structure of this formula, so none was compared."], "values": {"formation_energy_eV_per_atom": -1.447, "energy_above_hull_meV_per_atom": 4, "cohesive_energy_eV_per_atom": 4.84, "band_gap_eV": 0.0, "states_at_fermi_level_per_eV_per_atom": 0.52, "unenhanced_sommerfeld_coefficient_mJ_per_K2_per_mol_of_atoms": 1.24, "density_g_per_cm3": 5.05, "volume_Å3_per_atom": 22.96, "magnetic_order": "none", "formation_energy_with_spin_orbit_eV_per_atom": -1.442, "band_gap_with_spin_orbit_eV": 0.0, "states_at_fermi_level_with_spin_orbit_per_eV_per_atom": 0.52, "dimensions_of_bonding": 3, "is_polar": false, "nearest_neighbours_Å": {"Sc–Si": 2.61, "Sc–Se": 2.76, "Sc–Te": 2.95}, "neighbours": {"Sc1": "1 Si at 2.61 Å, 2 Se at 2.76 Å, 3 Te (2 at 2.97 and 1 at 3.08 Å) and 2 Sc at 3.60 Å", "Sc2": "1 Si at 2.62 Å, 2 Se at 2.76 Å, 3 Te (2 at 2.95 and 1 at 3.04 Å) and 2 Sc at 3.59 and 3.60 Å", "Si": "6 Sc (2 at 2.61 and 4 at 2.62 Å) [octahedron, angles 87 to 93°]", "Te1": "6 Sc (4 at 2.95 and 2 at 3.08 Å)", "Te2": "6 Sc (2 at 2.95, 2 at 2.97 and 2 at 3.04 Å)", "Se": "6 Sc at 2.76 Å"}, "lowest_mixture_of_other_formulas": [{"formula": "Sc5Te6", "space_group": "P-3m1", "share_of_atoms": 0.349, "formation_energy_eV_per_atom": -1.433, "structure_is_by_analogy": true}, {"formula": "Sc4SiSe3", "space_group": "P2/c", "share_of_atoms": 0.286, "formation_energy_eV_per_atom": -1.625, "structure_is_by_analogy": true}, {"formula": "Sc2TeSe", "space_group": "P6_3/mmc", "share_of_atoms": 0.238, "formation_energy_eV_per_atom": -1.611, "structure_is_by_analogy": true}, {"formula": "Sc5Si3", "space_group": "P6_3/mcm", "share_of_atoms": 0.127, "formation_energy_eV_per_atom": -0.81, "structure_is_from": "the Materials Project"}], "energy_above_that_mixture_meV_per_atom": 4}, "structure": {"cell": {"a": 6.917, "b": 11.975, "c": 7.041, "beta": 109.12}, "sites": [["Sc", "4i", 0.2438, 0, 0.7841], ["Sc", "8j", 0.2299, 0.1586, 0.2141], ["Si", "2a", 0, 0, 0], ["Te", "2d", 0, 0.5, 0.5], ["Te", "4h", 0, 0.1706, 0.5], ["Se", "4g", 0, 0.3341, 0]], "relaxed_in": "r²SCAN", "before_relaxation": {"source": "a calculated one from the Alexandria database", "space_group": "C2/m", "cell": {"a": 6.908, "b": 11.96, "c": 7.065, "beta": 108.99}, "sites": [["Sc", "4i", 0.2459, 0, 0.7846], ["Sc", "8j", 0.2301, 0.1593, 0.2133], ["Si", "2a", 0, 0, 0], ["Te", "2d", 0, 0.5, 0.5], ["Te", "4h", 0, 0.1704, 0.5], ["Se", "4g", 0, 0.3341, 0]]}}, "notes_on_the_results": {"notes": ["Through its 3 Te and 2 Se, each Sc shares edges with 8 Sc, and corners with 9 Sc (Sc–Se/Te–Sc 80 to 180°). That count leaves out Si.", "The formation energy is relative to hcp Sc (ferromagnetic in r²SCAN, unlike the real metal; the moments lower that metal by about 40 meV per Sc atom), diamond Si, trigonal Te and trigonal Se.", "The relaxed crystal is itself among the listed phases, one from Alexandria.", "No lower state came from starting with parallel or opposed spins."]}, "run_times": {"relaxation_and_ground_state": ["The learned potential PET-MAD, first guess at the structure, which DFT may not use (12 atoms): 10 s on 4 vCPUs (AMD EPYC).", "r²SCAN single point, 3 runs (12 atoms): from 14 s (144 k-points, light settings) to 29 s (36 k-points, spin-polarised) on 4 vCPUs (AMD EPYC), summing to 59 s.", "r²SCAN single point, 9 runs: from 10 s (12 atoms, 5×5×5 k-mesh, spin-polarised, light settings) to 18 s (24 atoms, 72 k-points, spin-polarised, light settings) on 16 vCPUs (AMD EPYC), summing to 2.2 min.", "r²SCAN relaxation (12 atoms, 160 k-points, 5 steps): 17 s on 16 vCPUs (AMD EPYC).", "r²SCAN single point with band energies (12 atoms, 180 k-points, bands at 244 k-points): 20 s on 16 vCPUs (AMD EPYC).", "r²SCAN single point with density of states (12 atoms, 84 k-points, 672-point k-mesh for the density of states): 10 s on 16 vCPUs (AMD EPYC).", "r²SCAN+SOC single point with density of states (12 atoms, 84 k-points, 672-point k-mesh for the density of states): 72 s on 16 vCPUs (AMD EPYC).", "Together these used 71 vCPU-minutes."]}}